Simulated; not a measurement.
{"formula": "Ti5CrRh4", "space_group": "P4/mmm", "property": "magnetic moments under pressure", "method": {"name": "r²SCAN, from cells of slightly less and more volume with the shape and atoms relaxed, at 0 K", "program": "dft", "known_error": "In our tests of r²SCAN on three strongly magnetic metals, the net moment's fall with pressure was within 12% of the measured one in two of them, but three times too small in YFe₂, and in 29 crystals whose d ln m/d ln V was 1 or more, another meta-GGA found no magnetic order in half, and typically differed by a factor of two in the rest."}, "notes": ["The remaining notes are on the crystal's structure and ground state.", "r²SCAN puts the magnetic metals Cr, Fe and Co too low in energy beside many of their compounds, so one that has been made can seem unstable, most of all where that element is among its competing phases.", "r²SCAN can give a metal moments that are too large, or that the real one lacks, and can choose the wrong order."], "caution": "Some of these results are doubtful; see the notes after them.", "structure": {"cell": {"a": 3.094, "c": 15.201}, "sites": [["Ti", "1a", 0, 0, 0], ["Ti", "2g", 0, 0, 0.201], ["Ti", "2g", 0, 0, 0.4053], ["Cr", "1d", 0.5, 0.5, 0.5], ["Rh", "2h", 0.5, 0.5, 0.1004], ["Rh", "2h", 0.5, 0.5, 0.2979]], "relaxed_in": "r²SCAN", "starting_structure": "a calculated one from the Alexandria database"}, "values": {"log_moment_slope_with_log_volume": 6.7, "hydrostatic_bulk_modulus_GPa": 187}, "ground_state": {"method": "r²SCAN", "program": "dft", "energy_above_hull_meV_per_atom": 35, "magnetic_order": "antiferromagnetic", "kind_of_order_is_decided_in_this_method": false}, "notes_on_the_results": {"notes": ["With 2% less and more volume (steps of 0.02 in ln V), and the shape and atoms relaxed, in the same magnetic order, the pressure changes by +3.93 and −3.56 GPa, which is a bulk modulus of 187 GPa. Each 1% of volume changes a by 0.36% and c by 0.29%.", "The integral of the spin density's size, which is 0.22 μB per atom, changes by −12.73% when squeezed and by +14.07% when stretched, so d ln m/d ln V is 6.70.", "Its elastic constants didn't settle whether the structure is mechanically stable, and these results are for it with its symmetry kept.", "The remaining notes are on the crystal's structure and ground state.", "The magnetic order is undecided, since the lowest states are too close to rank with confidence."]}, "run_times": {"this_property": ["r²SCAN relaxation in a fixed cell, 7 runs (20 atoms, 324 k-points, spin-polarised): from 79 s (3 steps) to 1.9 min (4 steps) on 16 vCPUs (AMD EPYC), summing to 11 min."]}}